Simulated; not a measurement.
{"title": "A matched pair for the selective deposition of Mo: Mo(NtBu)₂(NMe₂)₂, with BuSH as the inhibitor, on W(110) and on Si₃N₄", "precursor": "Mo(NtBu)₂(NMe₂)₂ [bis(tert-butylimido)bis(dimethylamido)molybdenum]", "inhibitor": "BuSH [butanethiol]", "co-reactant": "H₂ [hydrogen]", "series": ["Selective deposition: each precursor, after BuSH [butanethiol], on two surfaces. The first is bare W(110), and the second is amorphous Si₃N₄ with 4.3 NH₂ and 4.3 NH per nm²", "Selective deposition: Mo(NtBu)₂(NMe₂)₂ [bis(tert-butylimido)bis(dimethylamido)molybdenum], after each inhibitor, on two surfaces. The first is bare W(110), and the second is amorphous Si₃N₄ with 4.3 NH₂ and 4.3 NH per nm²"], "method": "Plane-wave PAW DFT, on periodic slabs. Learned potentials quenched any glass and proposed the poses and paths, and r²SCAN+rVV10 refined the lowest, so it gives the structures, bond lengths and charges. The other functionals' energies are single points on those structures, with hybrids only where the slab has a gap. A lower pose or path may exist, and only a few sorts of first reaction were searched. On a layer those were up to three sorts at what is left of the surface, and one attack on the inhibitor.", "known_errors": "Such calculations failed our test of whether they predict a measured selectivity. A kinetic rule, which we fixed beforehand, turned their energies into a call of growth on one surface, on the other, or with no selectivity. It was right for 22 of 50 published cases (44%), where always saying “no selectivity” is right for 25. Of the 25 selective cases it got 6 and had 3 backwards, and it called 9 of the other 25 selective. Where all the functionals agreed it was right for 19 of 38. On 24 further cases it got 11, as does that same guess. This tests the slabs, the energies and that rule together, and says nothing of any one energy's accuracy. The simpler comparisons of rates that are given here weren't tested themselves, and neither they nor the methods' agreement should be read as a forecast of whether or where a film grows. Each surface is one small, ideal patch, which is taken to stay as it is. A rate is that of the most reactive site that was found, however scarce, so a face with few such sites can seem as reactive as one with many. Steps, grain boundaries, dirt, later reactions, the precursor's decomposition in the gas and the growth of nuclei are left out, so a ratio of first steps' rates isn't a film's selectivity. This method's transition states missed our check against measurements: r²SCAN+rVV10 put 18 of 19, mostly of small molecules on silicon and metals, lower against the gas than experiments do, and was off by 0.38 eV on average (76% of their mean size, or 3.7 decades in a rate at 250 °C), and rev-vdW-DF2 by 0.30 eV (59%). A second check judged r²SCAN+rVV10's mean errors by pass marks that we fixed beforehand. Its measurements are mostly of small molecules, and its desorptions mostly of weakly bound ones, near 200 K. The 55 free-energy barriers to desorption from metals were 22% off, mostly too high, which passes, but is no better than guessing one value for all (rev-vdW-DF2 was 30% off, mostly too low, and misses). Without Au and Ag r²SCAN+rVV10's error is 32%, which would miss. The 31 on bare oxides and graphite were 18% off, which passes (rev-vdW-DF2 was 29% off, and misses). The 20 prefactors of desorption were 1.5 decades off, mostly too high, which only just passes, but is no better than guessing one value for all. The 16 free-energy barriers to a first reaction on metals were 26% off, mostly too low, which misses (rev-vdW-DF2 was 26% off, mostly too low, and misses). The 14 free-energy barriers to a layer's decomposition on metals were 51% off, mostly too high, which misses, and is no better than guessing one value for all (rev-vdW-DF2 was 50% off, and misses). The worst was four times too high, in a perfect layer that left its fragments no free site, and 3 more layers gave no value. The 10 chances that a precursor reacts at a collision were 4.2 decades off, too high in 8, which misses, and is no better than guessing one value for all (rev-vdW-DF2 was 4.0 decades off, too high in 8, and misses). About half of those references are our estimates from the dose that saturates a face, whereas the calculation is for its best site. The 12 chances that H₂ or CH₄ reacts at a collision with a metal were 1.6 decades off, too high in 12, which passes (rev-vdW-DF2 was 1.0 decades off, too high in 10, and passes). The 43 full layers' densities were 27% off, which misses. On metals the outcome was right for 42 of 43 molecules that react on heating, and 18 of 27 that leave whole, which misses. Another 5 of its slowest cases hadn't ended. No rate was checked for a precursor of Mo, Ru or Hf, on a native oxide, or for any precursor on a layer. The Si₃N₄ slab isn't in its lowest form. The values here count from the slab as it was prepared, unless they say otherwise.", "definitions": "Energies are electronic ones, in eV, with no zero-point term. A binding energy, a top and a reaction energy count from the surface and the molecule apart, and are negative where they lie lower. A reaction's top is its highest saddle, or what stands in for one, and its products may lie higher still. Its barrier is that top above the whole molecule's bound state, as it's given. No barrier was searched between that state and the gas or a path's start, so the desorption barrier is taken as the binding's size. A reaction's values are those of the site where its path was followed, and its product may lie lower at another. A table of the fastest reaction's rates takes each method's own fastest at each temperature. But on a layer each reaction's way in from the gas was followed too, and gives the top where it's the harder step. A layer's loss counts from the intact layer, with any co-reactant apart. It's that of one of the better-held molecules, so a weaker one may go sooner, and the last ones later. A method that has no value for it is given r²SCAN+rVV10's in the fates. Those and the uptakes are a freshly dosed layer's, before any co-reactant. A star marks what is bound to the surface, and ·H a molecule or ligand that has taken up a hydrogen.", "rates": {"about": "Rates are by transition-state theory, from each named method's energies on r²SCAN+rVV10's structures, with a value for each temperature. The spread is the range of the methods' logarithms. rev-vdW-DF2 and optB88-vdW are close kin, so their agreement shows little. Gases are ideal, with their translation, rigid rotation, symmetry number and spin. Calculated vibrations are r²SCAN+rVV10's harmonic ones, of the whole molecule and of the surface's light atoms that it engages. A small imaginary one counts as real, and any under 50 cm⁻¹ is raised to that. Estimated vibrations come from a rule of ours, which turns a gas's rigid motions into soft vibrations and is fitted to calculated ones, so their prefactors are only typical ones. On 919 calculated states, most of them outside that fit, it misses the free energy's thermal part by 12% on average (about 13-fold in a rate at 280 °C), and by far more with bulky ligands, so it's shifted to match a like calculated state where there is one. For a bulky precursor that is bonded or reacting on an insulator's layer, that shift instead comes from fits of ours to how tightly its structure is held, made on about 4,000 calculated states. With each face left out in turn, they miss those states' thermal part by 5% on average (about threefold in a rate at 250 °C). They're less sure in the most crowded states, and at a top that is no saddle. On a conductor's layer the same fits are used, and are less sure, since they were made on insulators. They're corrected there by half of their mean miss on the clean face, for that precursor or else for others. Every site is taken to cover 0.2 nm², to match the calculated one, to ignore its neighbours and to trap each molecule that strikes it while it's empty. Desorption follows from that by detailed balance. “At once” marks a constant over kT/h, about 10¹³ s⁻¹, where this theory fails and no spread is given. A reaction's rate is how fast an unreacted site is converted for good, if that were its only reaction. A product can fall back until its by-product leaves, or until a further step uses it up, which is assumed to take a second. Only the time that a site spends unreacted is counted, so a rate can exceed that step's. A reaction with no barrier, whose product lies below the bound molecule, is taken straight from the gas, with no wait as that molecule, so its rate is an upper limit. A layer's group that leaves as a molecule counts as lost only once it's in the gas. An H atom that splits off an arriving molecule on a metal is assumed not to return. The rate includes the wait for a molecule, so it can't exceed the collisions, and methods that all reach that limit may still differ on the barrier. Tunnelling, other conformers and a weakly bound molecule's free gliding are left out, so the spread isn't the whole error. These are single steps on an ideal face, and not rates of growth.", "celsius": [150, 250, 350], "pressures_Pa": {"precursor": 10, "inhibitor": 100, "co-reactant": 100}}, "surfaces": {"W(110)": {"is": "bare W(110)", "work_function_eV": {"r²SCAN+rVV10": 4.99}}, "Si₃N₄": {"is": "amorphous Si₃N₄ with 4.3 NH₂ and 4.3 NH per nm²", "note": "This is one patch of 1.2 nm² of one glass, whose sites differ from each other and from other patches'. Its top has tetrahedra that share an edge, which may be unusually reactive.", "slab's_band_edges_from_the_vacuum_eV": {"r²SCAN+rVV10": {"highest_filled": -4.53, "lowest_empty": -0.76}, "HSE06-D3(BJ)": {"highest_filled": -5.15, "lowest_empty": -0.75}}}}, "precursor_on_the_clean_surfaces": {"W(110)": {"cell": "1.48 nm², 84 atoms before the gas, 3×3 k-points and 510 eV", "whole_molecule": {"held_by": "4 bonds between its N and the face's W and 4 bonds between its Mo and the face's W", "shortest_distances_Å": {"its N to the face's W": 1.96, "its Mo to the face's W": 2.66}, "its_most_stretched_bond": "Mo–N, by 19%", "bader_charge_of_the_bound_molecule_e": -1.73, "binding_energy_eV": {"r²SCAN+rVV10": -5.56, "rev-vdW-DF2": -4.83, "optB88-vdW": -4.79, "spread": "0.77 eV (14%)"}, "vibrations": "calculated", "desorption": {"log10_prefactor_per_second_at_250_C": 24.5, "log10_rate_constant_per_second": {"r²SCAN+rVV10": [-42.0, -29.3, -20.7], "rev-vdW-DF2": [-33.3, -22.2, -14.7], "optB88-vdW": [-32.8, -21.8, -14.4], "spread": [9.2, 7.5, 6.3]}}}, "fastest_reaction_by_r²SCAN+rVV10_at_250_C": {"equation": "Mo(NtBu)₂(NMe₂)₂ → C₁₂H₂₉MoN₄* + H*, by C–H scission", "doubts": ["Some of these results are doubtful; see the notes after them."], "sort": "scission of one of its C–H bonds", "lengths_at_its_top_Å": {"C–H, parting": 1.54}, "bader_charge_of_the_gas's_atoms_at_its_end_e": -2.61, "reaction_energy_eV": {"r²SCAN+rVV10": -6.6, "rev-vdW-DF2": -5.7, "optB88-vdW": -5.53, "spread": "1.07 eV (16%)"}, "vibrations": "calculated and estimated", "log10_prefactor_per_second_at_250_C": 13.1, "notes_on_the_results": {"doubts": ["Its reaction energy is that of a lower form of the product, to which no way was calculated."]}}, "other_reactions": [{"equation": "Mo(NtBu)₂(NMe₂)₂ → Mo(NtBu)₂(NMe₂)* + NMe₂*", "doubts": ["Some of these results are doubtful; see the notes after them."], "r²SCAN+rVV10": {"reaction_energy_eV": -6.08}, "notes_on_the_results": {"doubts": ["One of its bonds parts where no saddle was located, so its saddle is that of another stage.", "Its saddle is very loose, or another motion's."]}}, {"equation": "Mo(NtBu)₂(NMe₂)₂ → Mo(NtBu)(NMe₂)₂* + NtBu*", "doubts": ["Some of these results are doubtful; see the notes after them."], "r²SCAN+rVV10": {"reaction_energy_eV": -6.84}, "notes_on_the_results": {"doubts": ["One of its bonds parts where no saddle was located, so its saddle is that of another stage."]}}]}, "Si₃N₄": {"cell": "2.33 nm², 210 atoms before the gas, 1×1 k-points and 510 eV", "whole_molecule": {"held_by": "no bond or hydrogen bond, going by distances", "shortest_distances_Å": {"its Mo to the face's H": 3.03}, "bader_charge_of_the_bound_molecule_e": -0.01, "binding_energy_eV": {"r²SCAN+rVV10": -1.11, "rev-vdW-DF2": -0.93, "optB88-vdW": -1.3, "HSE06-D3(BJ)": -1.22, "ωB97M-V": -1.21, "spread": "0.37 eV (33%)"}, "vibrations": "calculated", "desorption": {"log10_prefactor_per_second_at_250_C": 19.0, "log10_rate_constant_per_second": {"r²SCAN+rVV10": [7.0, 9.3, 10.9], "rev-vdW-DF2": [9.2, 11.1, 12.3], "optB88-vdW": [4.8, 7.5, 9.3], "HSE06-D3(BJ)": [5.7, 8.3, 10.0], "ωB97M-V": [5.8, 8.4, 10.0], "spread": [4.4, 3.6, 3.0]}}}, "fastest_reaction_by_r²SCAN+rVV10_at_250_C": {"equation": "N–H* + Mo(NtBu)₂(NMe₂)₂ → N–Mo(NtBu)₂(NMe₂)* + HNMe₂", "sort": "exchange of its NMe₂ with the face's N–H", "lengths_at_its_top_Å": {"N–H, parting": 1.27, "H–N, forming": 1.35, "Mo–N, forming": 2.37}, "reaction_energy_with_the_by_product_in_the_gas_eV": {"r²SCAN+rVV10": -0.75, "rev-vdW-DF2": -0.62, "optB88-vdW": -0.9, "HSE06-D3(BJ)": -1.0, "ωB97M-V": -0.89, "spread": "0.38 eV (51%)"}, "desorption_barrier_of_the_by_product_eV": "The products lie under 0.1 eV higher apart than where the path ended, which may be a strained state.", "vibrations": "calculated", "log10_prefactor_per_second_at_250_C": 10.0}, "other_reactions": [{"equation": "Mo(NtBu)₂(NMe₂)₂ → MoC₁₂H₃₀N₄*, with new covalent bonds, with further changes of bonds", "doubts": ["Some of these results are doubtful; see the notes after them."], "r²SCAN+rVV10": {"reaction_energy_eV": -1.83}, "notes_on_the_results": {"doubts": ["Bonds other than its own changed too, and the energies include that.", "Its reaction energy is that of a lower form of the product, to which no way was calculated."]}}, {"equation": "N–H* + Mo(NtBu)₂(NMe₂)₂ → N–Mo(NtBu)(NHtBu)(NMe₂)₂*", "r²SCAN+rVV10": {"reaction_energy_eV": -0.72}, "notes_on_the_results": {"doubts": ["At 250 °C its product mostly falls back.", "A path with a saddle 0.32 eV lower was passed over, for its poorer product or its other stages."]}}]}}, "inhibitor_on_the_clean_surfaces": {"W(110)": {"cell": "1.13 nm², 64 atoms before the gas, 3×3 k-points and 510 eV", "whole_molecule": {"held_by": "2 bonds between its S and the face's W", "shortest_distances_Å": {"its S to the face's W": 2.42}, "bader_charge_of_the_bound_molecule_e": -0.22, "binding_energy_eV": {"r²SCAN+rVV10": -2.16, "rev-vdW-DF2": -1.87, "optB88-vdW": -1.83, "spread": "0.33 eV (15%)"}, "vibrations": "calculated", "desorption": {"log10_prefactor_per_second_at_250_C": 18.3, "log10_rate_constant_per_second": {"r²SCAN+rVV10": [-6.5, -1.8, 1.4], "rev-vdW-DF2": [-3.0, 1.1, 3.8], "optB88-vdW": [-2.5, 1.5, 4.2], "spread": [4.0, 3.3, 2.8]}}}, "fastest_reaction_by_r²SCAN+rVV10_at_250_C": {"equation": "BuSH → SBu* + H*, by S–H scission", "doubts": ["Some of these results are doubtful; see the notes after them."], "sort": "scission of its S–H bond", "bader_charge_of_the_gas's_atoms_at_its_end_e": -1.09, "vibrations": "calculated", "notes_on_the_results": {"doubts": ["No barrier was found on the path to its product, so its rate is an upper limit."]}}, "other_reactions": [{"equation": "BuSH → C₄H₉* + S* + H*, in which further bonds part too", "doubts": ["Some of these results are doubtful; see the notes after them."], "notes_on_the_results": {"doubts": ["Bonds other than its own changed too, and the energies include that.", "A path with a saddle 0.62 eV lower was passed over, for its poorer product or its other stages.", "Its reaction energy is that of a lower form of the product, to which no way was calculated."]}}]}, "Si₃N₄": {"cell": "1.16 nm², 105 atoms before the gas, 1×1 k-points and 510 eV", "whole_molecule": {"held_by": "1 hydrogen bond between its H and the face's N and 1 hydrogen bond between its S and the face's H", "shortest_distances_Å": {"its H to the face's N": 2.03, "its S to the face's H": 2.5}, "bader_charge_of_the_bound_molecule_e": -0.04, "binding_energy_eV": {"r²SCAN+rVV10": -0.77, "rev-vdW-DF2": -0.71, "optB88-vdW": -0.87, "HSE06-D3(BJ)": -0.88, "ωB97M-V": -0.77, "spread": "0.17 eV (22%)"}, "vibrations": "calculated", "desorption": {"log10_prefactor_per_second_at_250_C": 17.4, "log10_rate_constant_per_second": {"r²SCAN+rVV10": [9.4, 10.9, 11.9], "rev-vdW-DF2": [10.1, 11.5, 12.4], "optB88-vdW": [8.2, 9.9, 11.1], "HSE06-D3(BJ)": [8.0, 9.8, 11.0], "ωB97M-V": [9.4, 10.9, 11.9], "spread": [2.1, 1.7, 1.4]}}}, "fastest_reaction_by_r²SCAN+rVV10_at_250_C": {"equation": "NH₂* + BuSH → SBu* + NH₃", "sort": "condensation of its S–H with the face's N–H group", "lengths_at_its_top_Å": {"S–H, parting": 2.42, "H–N, forming": 1.02, "Si–S, forming": 2.84}, "reaction_energy_with_the_by_product_in_the_gas_eV": {"r²SCAN+rVV10": -0.19, "rev-vdW-DF2": -0.22, "optB88-vdW": -0.29, "HSE06-D3(BJ)": -0.34, "ωB97M-V": -0.2, "spread": "0.15 eV (79%)"}, "the_same_with_the_product_settled_to_a_lower_form_which_the_rates_do_not_use_eV": {"r²SCAN+rVV10": -0.32, "rev-vdW-DF2": -0.33, "optB88-vdW": -0.42, "HSE06-D3(BJ)": -0.46, "ωB97M-V": -0.36, "spread": "0.14 eV (44%)"}, "desorption_barrier_of_the_by_product_eV": {"r²SCAN+rVV10": 0.54, "rev-vdW-DF2": 0.51, "optB88-vdW": 0.57, "HSE06-D3(BJ)": 0.56, "ωB97M-V": 0.55, "spread": "0.06 eV (11%)"}, "vibrations": "calculated", "log10_prefactor_per_second_at_250_C": 11.6}, "other_reactions": [{"equation": "BuSH → SBu* + H*, by S–H scission, opening one of the face's Si–N bonds", "notes_on_the_results": {"doubts": ["At 250 °C its product mostly falls back."]}}]}}, "inhibitor_layers": {"W(110)": {"form": "a layer of C₄H₉S from BuSH, held by S–W bonds (BuSH → C₄H₉S* + ½ H₂)", "molecules_in_the_cell": 9, "molecules_per_nm2": 6.1, "height_Å": 8.1, "bonds_to_the_face": {"S–W": {"for_each_molecule": 2.9, "mean_Å": 2.48}}, "share_of_the_face_hidden_from_above": 0.99, "widest_opening_from_above_Å": 0.4, "widest_opening_with_one_missing_Å": 3.0, "energy_of_adding_the_first_eV": {"r²SCAN+rVV10": -2.84, "rev-vdW-DF2": -2.58, "optB88-vdW": -2.56, "spread": "0.28 eV (10%)"}, "loss_by_heat": {"equation": "C₄H₉S* → C₄H₉* + S*", "doubts": ["Some of these results are doubtful; see the notes after them."], "vibrations": "calculated and estimated", "notes_on_the_results": {"doubts": ["By r²SCAN+rVV10 at 250 °C its product mostly falls back, so its rate of crossing is an upper limit on its decomposing by this path.", "In C₄H₉S* → C₄H₉* + S* nothing was followed to the gas. Its products were reached by no joined path, and may still lie far above their lowest places. So the molecule may decompose nearly as fast as it crosses that top.", "Its reaction energy is that of a lower form of the product, to which no way was calculated.", "The layer is crowded, in that its weakest molecule gains 0.6 eV less than a lone one in r²SCAN+rVV10. Any one molecule's loss can relieve that, so a fast loss may only thin the layer."]}}, "loss_by_H₂": {"equation": "C₄H₉S* + H₂ → BuSH + H*", "doubts": ["Some of these results are doubtful; see the notes after them."], "note": "In r²SCAN+rVV10 its top is crossed far faster than this, and the rate is set by the escape of what leaves.", "reaction_energy_with_the_by_product_in_the_gas_eV": {"rev-vdW-DF2": 2.11, "optB88-vdW": 2.34}, "vibrations": "calculated", "notes_on_the_results": {"doubts": ["Its path passes through a minimum at -1.21 eV in r²SCAN+rVV10, and its rate includes the wait there, with another state's vibrations standing in for that minimum's.", "Another proposed path, which might be lower, came to nothing in DFT.", "A stretch of its way has no located saddle, and a higher one may lie there.", "This is of H₂'s binding. No bound state of the whole molecule was found.", "The layer is crowded, in that its weakest molecule gains 0.6 eV less than a lone one in r²SCAN+rVV10. Any one molecule's loss can relieve that, so a fast loss may only thin the layer."]}}}, "Si₃N₄": {"height_Å": 4.0, "bonds_to_the_face": {"S–Si": {"for_each_molecule": 1.0, "mean_Å": 2.16}}, "share_of_the_face_hidden_from_above": 0.75, "widest_opening_with_one_missing_Å": 5.9, "face's_protons_left_in_the_cell": {"N–H": 9}, "energy_of_adding_the_first_eV": {"r²SCAN+rVV10": -0.42, "rev-vdW-DF2": -0.42, "optB88-vdW": -0.54, "HSE06-D3(BJ)": -0.61, "ωB97M-V": -0.45, "spread": "0.19 eV (45%)"}, "notes_on_the_results": {"doubts": ["By r²SCAN+rVV10 this form wouldn't be taken up in 100 s at 100 Pa and then stay for a second, between 100 and 300 °C, so the layer may not form."]}}}, "precursor_on_a_full_layer": {"W(110)": {"note": "These take the layer as given, though r²SCAN+rVV10 doesn't show it to stay at 150 or 250 or 350 °C.", "cell": "1.48 nm², with 210 atoms in the slab and its layer, 2×2 k-points and a cutoff of 510 eV", "not_searched": ["The clean face's reaction Mo(NtBu)₂(NMe₂)₂ → C₁₂H₂₉MoN₄* + H*, by C–H scission wasn't searched here."], "whole_molecule": {"held_by": "no bond or hydrogen bond, going by distances", "shortest_distances_Å": {"its H to an inhibitor's H": 2.33}, "height_of_its_Mo_above_the_undisturbed_layer's_highest_heavy_atom_Å": 4.6, "bader_charge_of_the_bound_molecule_e": 0.01, "binding_energy_eV": {"r²SCAN+rVV10": -0.58, "rev-vdW-DF2": -0.51, "optB88-vdW": -0.82, "spread": "0.31 eV (53%)"}, "vibrations": "estimated", "desorption": {"log10_rate_constant_per_second": {"r²SCAN+rVV10": ["at once", "at once", "at once"], "rev-vdW-DF2": ["at once", "at once", "at once"], "optB88-vdW": [11.3, 12.9, "at once"]}}}}, "Si₃N₄": "It wasn't calculated, since this layer isn't shown to stay at any of these temperatures, by any of the methods."}, "precursor_on_a_layer_with_one_molecule_missing": {"W(110)": {"note": "These take the layer as given, though r²SCAN+rVV10 doesn't show it to stay at 150 or 250 or 350 °C.", "cell": "1.48 nm², with 196 atoms in the slab and its layer, 2×2 k-points and a cutoff of 510 eV", "not_searched": ["The clean face's reaction Mo(NtBu)₂(NMe₂)₂ → C₁₂H₂₉MoN₄* + H*, by C–H scission wasn't searched here."], "whole_molecule": {"held_by": "no bond or hydrogen bond, going by distances", "shortest_distances_Å": {"its C to an inhibitor's H": 2.71}, "height_of_its_Mo_above_the_undisturbed_layer's_highest_heavy_atom_Å": 3.7, "bader_charge_of_the_bound_molecule_e": 0.01, "binding_energy_eV": {"r²SCAN+rVV10": -0.76, "rev-vdW-DF2": -0.67, "optB88-vdW": -1.05, "spread": "0.38 eV (50%)"}, "vibrations": "estimated", "desorption": {"log10_rate_constant_per_second": {"r²SCAN+rVV10": [11.9, "at once", "at once"], "rev-vdW-DF2": ["at once", "at once", "at once"], "optB88-vdW": [8.5, 10.7, 12.1]}}}, "notes_on_the_results": {"doubts": ["The search met a form of the layer that lies 0.20 eV below the one that it was given, and its energies count from that."]}}, "Si₃N₄": "It wasn't calculated, since this layer isn't shown to stay at any of these temperatures, by any of the methods."}, "comparison": {"about": "These are calculated steps on ideal slabs, and no forecast of whether or where a film grows, even where the methods agree. A rule that we built on such steps called 22 of 50 published cases of selective deposition rightly (44%), where always saying “no selectivity” gets 25. What follows comes from the same states as the rates above. The precursor's uptake is how often an empty site gains it for at least a second. Where the bound molecule stays that long, every collision is assumed to count, less any that a calculated saddle before that state turns back. Otherwise it's the collisions times the chance of its likeliest reaction that leaves its central atom there. It has a range where a product can fall back or carry that atom off, or where the whole molecule, if it ignored its neighbours, would fill most sites but leaves within a second, as the further step that uses that state up takes a second or no time. Where r²SCAN+rVV10 has a by-product leave within that second, its calculated exit is the further step, and gives no range. By our own criterion the inhibitor stays where a lone molecule takes the layer's form within 100 s at 100 Pa, and then can't return to the gas within a second. A form that loses an H to a metal, or an acidic one to a bare metallic nitride's N or a metal's adsorbed O (whose hop to the metal is assumed), stays instead unless it's over 0.2 eV uphill in free energy, with that H adsorbed or gone as H₂ at 0.1 Pa, and always where we lack the H's energy. The layer is then taken to be complete, unless heat removes one of its molecules, or takes one over the top of a scission on a metal (other than a β hydrogen's), within a second, which may only thin it, and the precursor then has no rate. Nor has it where a form that wouldn't last crosses such a top, or loses one of two fragments other than H, sooner than it returns to the gas. Otherwise, where no form stays the surface is taken to be clean, though a few molecules may still break there, and where only another form does, whose layer wasn't calculated, the precursor has no rate. A layer is full by our own cut-off on what a further molecule gains, and a missing molecule's site is as it was before the inhibitor came. Further bonds, cross-links and reactions of a molecule's leftover ligands are left out, and only a few sorts of loss were searched. A form that has given off a by-product is assumed not to return, though on a hydroxylated oxide it might, by taking a neighbouring OH's proton.", "the_inhibitor's_fate": {"W(110)": {"r²SCAN+rVV10": ["thins or decomposes", "thins or decomposes", "thins or decomposes"], "rev-vdW-DF2": ["thins or decomposes", "thins or decomposes", "thins or decomposes"], "optB88-vdW": ["thins or decomposes", "thins or decomposes", "thins or decomposes"]}, "Si₃N₄": {"r²SCAN+rVV10": ["reacts too slowly to stay", "reacts too slowly to stay", "reacts too slowly to stay"], "rev-vdW-DF2": ["reacts too slowly to stay", "reacts too slowly to stay", "reacts too slowly to stay"], "optB88-vdW": ["reacts too slowly to stay", "reacts too slowly to stay", "reacts too slowly to stay"], "HSE06-D3(BJ)": ["reacts too slowly to stay", "reacts too slowly to stay", "reacts too slowly to stay"], "ωB97M-V": ["reacts too slowly to stay", "reacts too slowly to stay", "reacts too slowly to stay"]}}, "log10_of_the_precursor's_uptake_on_W(110)_over_that_on_Si₃N₄": {"without the inhibitor": {"r²SCAN+rVV10": [4.6, 5.5, 6.0], "rev-vdW-DF2": [6.9, 7.3, 7.6], "optB88-vdW": [2.8, 4.0, 4.8], "spread": [4.1, 3.3, 2.8]}}, "at_250_C": {"without the inhibitor": "By r²SCAN+rVV10, on W(110) the precursor binds by 5.6 eV and stays, and is assumed to be taken up at every collision, which is an upper limit, as any barrier on its way in is left out. On Si₃N₄ the precursor is taken up by reacting (N–H* + Mo(NtBu)₂(NMe₂)₂ → N–Mo(NtBu)₂(NMe₂)* + HNMe₂), at about 10^-1 s⁻¹. Its calculated uptake is at least tenfold faster on W(110) by all 3 methods. It's over 1 s⁻¹ on both by optB88-vdW."}}, "run_times": {"about": "Measured hours of all the calculations that this pair draws on, most of which other records share. A card is a GPU.", "programs": ["dft", "dft", "PET-MAD-S 1.6.0", "dft-python", "simple-dftd3 1.7"], "r²SCAN+rVV10": {"core_hours": 2826.86}, "rev-vdW-DF2": {"core_hours": 277.26}, "optB88-vdW": {"core_hours": 265.23}, "HSE06-D3(BJ)": {"core_hours": 2.22, "card_hours": 0.14}, "ωB97M-V": {"core_hours": 0.69, "card_hours": 0.4}, "searches, and other runs": {"core_hours": 869.94, "card_hours": 0.28}}}